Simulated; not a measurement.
{"formula": "MgAg4In", "space_group": "C2/m", "property": "optical response and colour of a metal", "method": {"name": "r²SCAN", "program": "dft", "known_error": "In our tests on 21 metals, its reflectance near 633 nm missed the measured one by 4 percentage points in the median, but by 19 to 28 in copper, TiN and AuAl₂, and in an earlier test by 38 in VN."}, "notes": ["The spectrum is that of independent particles, without local fields or spin–orbit coupling. The free electrons' damping isn't calculated, but taken as 0.1 eV. The transitions between bands are smeared by 0.1 eV, and their lifetimes, which would smooth peaks and dips, are left out.", "A reflectance is a flat surface's at normal incidence, and the colour is that of its mirror reflection in daylight. They and ε are means over polarisations. The film is free-standing and has that mean ε, and the sunlight is AM1.5G. The sphere is far smaller than the wavelength, and a value for a range is a mean over photon energy.", "r²SCAN puts the filled d bands of Ag too high, so any transitions from them begin too low, in a true metal by some tenths of an eV.", "The lowest plasmon is taken as the first energy at which ε₁ rises through zero with an ε₂ under 2, or under 5 if that zero is sharp. The strongest peak of energy loss can lie far higher."], "structure": {"cell": {"a": 4.882, "b": 9.273, "c": 4.876, "beta": 98.36}, "sites": [["Mg", "2a", 0, 0, 0], ["Ag", "4g", 0, 0.3315, 0], ["Ag", "4h", 0, 0.1662, 0.5], ["In", "2d", 0, 0.5, 0.5]], "relaxed_in": "r²SCAN", "starting_structure": "a calculated one from the Alexandria database"}, "values": {"unscreened_plasma_energy_of_free_electrons_eV": 8.0, "least_unscreened_plasma_energy_over_polarisations_eV": 7.81, "polarisation_of_plasmon_and_onset": "none, as they are those of the mean ε", "lowest_plasmon_eV": 7.81, "interband_onset_eV": null, "reflectance_percent": {"450 nm": 69, "550 nm": 66, "633 nm": 74, "650 nm": 76}, "permittivity_at_633_nm": {"ε1": -13, "ε2": 10}, "interband_ε2": {"0.5 eV": 32, "0.75 eV": 42, "1 eV": 26, "1.25 eV": 13, "1.5 eV": 10, "2 eV": 9.9, "3 eV": 7.0, "5 eV": 2.9}, "plasmonic_quality_−ε1/ε2_at_633_nm": 1.2, "colour_CIELAB": {"L*": 86, "a*": 4, "b*": -1, "C*": 4}, "sunlight_absorbed_by_an_opaque_piece_percent": 20, "daylight_through_a_10_nm_film_percent": 31, "width_of_hyperbolic_range_eV": 0.0, "absorption_of_a_small_sphere_in_water_um2_per_um3": {"400 to 700 nm": 18, "700 to 1350 nm": 2.2}, "mean_interband_ε2_from_800_to_2500_nm": 25}, "ground_state": {"method": "r²SCAN", "program": "dft", "energy_above_hull_meV_per_atom": 7, "magnetic_order": "none"}, "notes_on_the_results": {"notes": ["The free electrons' plasma energy is 8.00 eV (8.4 at 17° from c, 7.8 at 25° from a and 7.8 along b). With the transitions between bands, the lowest plasmon lies at 7.81 eV, where the mean ε₁ rises through zero and ε₂, with the free electrons' part, is 1.9.", "Up to 8 eV, the mean ε₂ of the transitions between bands has local peaks of 42 at 0.8 eV and 12 at 2.3 eV. It is already over 1 at 0.3 eV, the lowest energy that is looked at, so no onset is given. A clear window, in which it stays under 1 just above the plasmon, is looked for only where the plasmon lies under 5 eV.", "At 633 nm, depending on the polarisation, the reflectance runs from 71 to 76%, a contrast of 5 points.", "The absorption of a small sphere of it in water has no strong, clear peak between 0.5 and 5 eV, but rises to 151 μm² per μm³ by 5 eV. The sphere's plasmon needs ε₁ near −3.5 and a small ε₂.", "From 7.68 eV to 8 eV, the highest that is looked at, ε₁ is negative for one polarisation and positive for another. But to count as hyperbolic it has to be larger in size than ε₂ in both, and no such range is 0.05 eV wide. Within that stretch it comes nearest at 7.80 eV, where ε is −0.13 + 2.0i along b and 0.11 + 1.7i at 20° from c."]}, "run_times": {"this_property": ["r²SCAN single point with independent-particle optics (6 atoms, 540 k-points, 33 empty bands): 59 min on 4 vCPUs (AMD EPYC)."]}}